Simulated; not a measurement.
{"formula": "LaIrZn2", "space_group": "Cmcm", "property": "Bader charges", "method": {"name": "r²SCAN, with Bader's analysis of the density", "program": "our DFT code", "known_error": "In our tests on over 100 crystals, our DFT code's and VASP's mean charges of an element differed by 0.01 e in the median, and by about 0.3 e at most, in perchlorates, where our DFT code's match a calculation with all the electrons."}, "notes": ["A Bader charge is not an oxidation state: in a salt it's usually smaller, and in an alloy it also counts how the atoms share the space.", "Our own script averages the atoms' charges, and gives any maximum of the density on a bond between two like atoms of a non-metal or metalloid to those atoms.", "Electrons between the atoms, as in an electride, count as an atom's unless the density has a maximum there.", "The values leave out spin–orbit coupling."], "caution": "The crystal's structure or ground state is in some doubt; see the notes after the results.", "structure": {"cell": {"a": 4.151, "b": 10.057, "c": 7.59}, "sites": [["La", "4c", 0, 0.0636, 0.25], ["Ir", "4c", 0, 0.7893, 0.25], ["Zn", "8f", 0, 0.3427, 0.0523]], "relaxed_in": "r²SCAN", "starting_structure": "a calculated one from the Alexandria database"}, "values": {"mean_charges_e": {"La": 1.45, "Ir": -1.43, "Zn": -0.01}, "mean_basin_volumes_Å3": {"La": 21.8, "Ir": 24.0, "Zn": 16.7}}, "ground_state": {"method": "r²SCAN", "program": "our DFT code", "energy_above_hull_meV_per_atom": 18, "magnetic_order": "none"}, "notes_on_the_results": {"notes": ["The remaining notes are on the crystal's structure and ground state.", "The crystal lies 18 meV per atom above another structure of this formula, one from Alexandria in space group Pnma."]}, "run_times": {"this_property": ["Our DFT code, r²SCAN single point with Bader charges (8 atoms, 540 k-points): 38 s on 4 vCPUs (AMD EPYC)."]}}